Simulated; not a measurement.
{"subject": "Segregation of O as an interstitial to the coincidence interface of Pnma NiSi(010) with two sheets of graphene", "series": ["Guests as interstitials at the coincidence interface of Pnma NiSi(010) with two sheets of graphene, in which the guest changes", "O as an interstitial at the interfaces of NiSi (MnP type), in which the other material or the faces that meet changes"], "method": "Plane-wave PAW r²SCAN+rVV10, at a cutoff of 540 eV, with no spin–orbit coupling, zero-point energy or entropy. The periodic cell has 214 sites and one guest for every 1.13 nm² of the interface, 7.5 Å from its images. Its size is fixed, and its second interface, whose atoms are held, is 15.1 Å away across the NiSi. The learned potential PET-MAD proposed forms at the interface from 66 starts. r²SCAN+rVV10 relaxed 7 of those forms, mostly the likeliest to be lowest. The perfect crystal, in a cell of 96 sites, was searched likewise. Throughout, the perfect crystal included, the guest is an added atom. It may prefer another sort of site, which isn't compared here. A guest beside a vacancy wasn't tried, and a large one may lie lower there. Nor was it tried on the sites of the C or inside that, where it may lie lower. Relaxations ran to 0.015 eV/Å, looser than the program's default, on 3 k-points with a Gaussian smearing of 0.25 eV. Each energy is a single point on 24 k-points, at a smearing of 0.15 eV, with a search for lower electronic states, extrapolated to no smearing. In those the program solves a few k-points and interpolates to the rest, which isn't its default, and the search's trials take a coarser mesh. The other cells' meshes are about as dense. The other methods are such single points on r²SCAN+rVV10's lowest structures, scaled to their own volume of NiSi: rev-vdW-DF2 (510 eV, lengths × 1.009) and RPBE+D4 (510 eV, lengths × 0.9953). Neighbours are an element's atoms up to 1.25 times as far as its nearest. A segregation energy is a form's energy less that of the guest's lowest form in the perfect crystal, so a negative one means that the interface binds it. Whether the guest would dissolve or precipitate isn't tested.", "known_errors": "In our tests on 6 cases at interfaces, twice the area moved the lowest segregation energy by 0.04 eV on average (8% of the mean size, and at most 0.11 eV), and the change in the work of separation by 0.07 eV on average (8% of the mean size, and at most 0.18 eV). Harder searches on other potentials found a form over 0.05 eV lower, in the bulk or at the interface, in none of 20 random cases, and on the faces in 4 of 20. None of those tests had a compound wire or SiO2. An added guest in a conducting compound has many forms. ", "lab_check": "Too few measurements could be compared to pass or fail our segregation energies at interfaces. Against the only one, a loosely measured enthalpy at Al's interface with Al₂O₃, r²SCAN bound the guest too weakly, by 57% of the measured size.", "clean_interface": {"method": "r²SCAN+rVV10", "surface_cells_of_wire_and_partner": [4, 21], "angle_between_their_shortest_lattice_vectors_deg": 12.6, "wire_strain_percent": 0, "partner_principal_strains_percent": [2.4, 1.0], "wire_thickness_A": 15.1, "partner_thickness_A": 6.9, "wire_atoms_in_a_full_layer": 16, "wire_atoms_added_at_the_interface": 2, "wires_outer_layers": [{"atoms": 18, "spacing_from_the_partners_first_layer_A": 3.51}], "pairs_across_the_interface": {"Ni-C": {"shortest_A": 3.1}, "Si-C": {"shortest_A": 3.19}}, "work_of_separation_J_m2": 0.41, "parted_face": "The faces keep the interface's own arrangement or number of atoms, so they aren't both perfect.", "work_of_adhesion_against_a_perfect_face_J_m2": 0.42, "work_of_parting_one_layer_within_the_wire_J_m2": 3.27, "found_by": "learned potentials' searches over translations and the number of the wire's formula units, with the lowest forms relaxed in r²SCAN+rVV10. The orientation and termination were chosen, and the interface was kept sharp."}, "doubts": ["Some of these results are doubtful; see the notes after them."], "in_the_perfect_crystal": [{"form": "near a site of Ni, whose atom it has pushed into a hole", "r²SCAN+rVV10": {"site_without_the_guest": {"neighbours": "6 Si at a mean 2.33 Å and 4 Ni at a mean 2.66 Å", "Voronoi_volume_A3": 11.4}, "guest_off_that_site_A": 1.17, "guest_to_neighbours_A": {"Si": [1.73, 1.8, 1.8]}, "guest_Voronoi_volume_A3": 10.5, "largest_move_of_the_host_but_for_the_pushed_atom_A": 0.34, "guest_Bader_charge_e": -1.77}}, {"form": "interstitial", "r²SCAN+rVV10": {"nearest_site_of_the_clean_cell_A": 1.25, "guest_to_neighbours_A": {"Si": [1.65], "Ni": [1.93, 2.01, 2.01]}, "guest_Voronoi_volume_A3": 9.4, "largest_move_of_the_host_A": 0.4, "guest_Bader_charge_e": -1.48, "above_the_lowest_eV": 0.08}}], "at_the_interface": [{"form": "interstitial, 0.8 Å from the plane", "such_places_per_nm2": 0.88, "r²SCAN+rVV10": {"nearest_site_of_the_clean_cell_A": 1.51, "guest_to_neighbours_A": {"Si": [1.68, 1.68]}, "guest_Voronoi_volume_A3": 15.6, "largest_move_of_the_host_A": 0.37, "guest_Bader_charge_e": -1.67, "segregation_energy_eV": -3.52}}, {"form": "interstitial, 0.8 Å from the plane", "such_places_per_nm2": 0.88, "r²SCAN+rVV10": {"nearest_site_of_the_clean_cell_A": 1.75, "guest_to_neighbours_A": {"Si": [1.69, 1.72]}, "guest_Voronoi_volume_A3": 15.7, "largest_move_of_the_host_A": 0.44, "guest_Bader_charge_e": -1.65, "segregation_energy_eV": -3.51}}, {"form": "interstitial, 0.7 Å from the plane", "such_places_per_nm2": 0.88, "r²SCAN+rVV10": {"nearest_site_of_the_clean_cell_A": 1.43, "guest_to_neighbours_A": {"Si": [1.67, 1.68]}, "guest_Voronoi_volume_A3": 14.3, "largest_move_of_the_host_A": 0.36, "guest_Bader_charge_e": -1.69, "segregation_energy_eV": -3.5}}, {"form": "interstitial, 0.9 Å from the plane", "such_places_per_nm2": 0.88, "r²SCAN+rVV10": {"nearest_site_of_the_clean_cell_A": 1.84, "guest_to_neighbours_A": {"Si": [1.7, 1.72]}, "guest_Voronoi_volume_A3": 15.6, "largest_move_of_the_host_A": 0.36, "guest_Bader_charge_e": -1.64, "segregation_energy_eV": -3.5}}, {"form": "interstitial, 0.7 Å from the plane", "such_places_per_nm2": 0.88, "r²SCAN+rVV10": {"nearest_site_of_the_clean_cell_A": 1.76, "guest_to_neighbours_A": {"Si": [1.69, 1.73]}, "guest_Voronoi_volume_A3": 14.6, "largest_move_of_the_host_A": 0.64, "guest_Bader_charge_e": -1.65, "segregation_energy_eV": -3.04}}, {"form": "interstitial, 1.0 Å from the plane", "such_places_per_nm2": 0.88, "r²SCAN+rVV10": {"nearest_site_of_the_clean_cell_A": 1.02, "guest_to_neighbours_A": {"Si": [1.65], "Ni": [1.98, 1.98]}, "guest_Voronoi_volume_A3": 14.5, "largest_move_of_the_host_A": 1.06, "guest_Bader_charge_e": -1.43, "segregation_energy_eV": -2.92}}], "lowest_form": {"segregation_energy_eV": {"r²SCAN+rVV10": -3.52, "rev-vdW-DF2": -3.28}, "agreement": "The methods agree on the sign. In r²SCAN+rVV10 and rev-vdW-DF2 the interface binds the guest. They span 0.24 eV, or 7% of the largest."}, "cohesion": {"method": "The cell is parted between its two materials by 13 Å of vacuum, with a dipole correction, and relaxed. The change in the work of separation is the guest's energy on the faces less that in its lowest form at the interface (Rice and Wang's measure), so a positive one strengthens it and a negative one embrittles it. This is ideal brittle parting, with no plasticity, and it matters only as far as the guest gathers there. r²SCAN+rVV10 relaxed 4 of the potential's forms on the faces. The two materials stay joined at the cell's second interface.", "lab_check": "This sort missed its lab check, of the sign of a guest's effect on adhesion. With the guest in the lowest form that counted on either face, r²SCAN (in some cases r²SCAN+rVV10) had the right sign in 12 of 13 cases where it lowers a measured adhesion, and in 6 of 11 where it raises one (3 of 11 before we found values on oxides' faces unsound, and stopped counting them). With the guest kept on the wire's face those were 9 of 13 and 9 of 11. Most of the measurements are loose, and a bare face can be far more reactive than a real one.", "with_the_guest_on_the_face_of_the_wire": {"form": "added, 0.7 Å beyond the outermost plane of the face of NiSi", "r²SCAN+rVV10": {"guest_to_neighbours_A": {"Si": [1.68, 1.69]}, "largest_move_of_the_host_A": 0.34, "guest_Bader_charge_e": -1.66, "change_in_work_function_eV": 0.12, "segregation_energy_eV": -3.7}, "change_in_work_of_separation_eV_per_guest": {"r²SCAN+rVV10": -0.18, "rev-vdW-DF2": -0.18}, "at_this_coverage": {"r²SCAN+rVV10": {"J_m2": -0.03, "percent_of_the_clean_work": -6.2}}, "agreement": "The methods agree on the sign. In r²SCAN+rVV10 and rev-vdW-DF2 it lowers the work of separation of the interface. They span 0.00 eV, or 0% of the largest."}, "with_the_guest_on_the_face_of_the_other_material": {"form": "added, 1.5 Å beyond the outermost plane of the face of C", "r²SCAN+rVV10": {"guest_to_neighbours_A": {"C": [1.45, 1.45]}, "largest_move_of_the_host_A": 0.3, "guest_Bader_charge_e": -0.87, "change_in_work_function_eV": 0.32, "segregation_energy_eV": 1.02}, "change_in_work_of_separation_eV_per_guest": {"r²SCAN+rVV10": 4.55, "rev-vdW-DF2": 4.26}, "at_this_coverage": {"r²SCAN+rVV10": {"J_m2": 0.64, "percent_of_the_clean_work": 156.9}}, "agreement": "The methods agree on the sign. In r²SCAN+rVV10 and rev-vdW-DF2 it raises the work of this parting, which isn't the easiest. They span 0.29 eV, or 6% of the largest."}}, "structure": {"about": "The lowest form at the interface, relaxed in r²SCAN+rVV10, in Å, from the guest outwards. The interface is normal to z.", "cell": [[5.098, 5.557, 0.0], [-10.196, 11.113, 0.0], [0.399, -1.539, 21.963]], "atoms": "O 0.00 0.00 0.00; Si -1.17 0.75 -0.95; Si 1.00 -0.77 -1.11; C 0.69 -0.30 2.60; C -0.37 0.67 2.62; Ni 0.13 0.62 -2.87; Ni 0.06 2.74 -1.29; C 0.36 -1.71 2.55; C -1.74 0.23 2.59; Ni 0.28 -2.90 -1.29; Si -0.74 -1.58 -2.77; C 2.06 0.14 2.55; C -0.04 2.08 2.59; Ni -2.28 -2.15 -1.21; C -1.01 -2.15 2.55; C -2.06 -1.18 2.57; Ni -2.41 -0.07 -2.71; Si -2.27 2.80 -0.61; Ni 2.80 -2.09 -1.21; Ni 2.67 -0.02 -2.65; C 2.38 1.56 2.55; C 1.33 2.53 2.57; Si 1.77 2.14 -2.70; C 1.41 -2.68 2.50; C -2.79 1.20 2.58; Si 3.64 1.29 -1.09; C 3.11 -0.83 2.50; C -1.09 3.06 2.58; Si -4.01 -0.76 -1.04; C 2.79 -2.24 2.49; C -2.47 2.61 2.57; C -1.34 -3.56 2.53; C -3.44 -1.62 2.56; Si 1.14 -0.66 -4.42; Si -3.22 2.13 -2.77; Si 1.88 -3.46 -2.74; Si -1.48 1.21 -4.42; C 1.09 -4.09 2.48; C -4.17 0.76 2.55; Si -0.83 3.99 -2.87; Ni -1.21 4.81 -0.77; C 4.49 -0.38 2.48; C -0.29 -4.53 2.50; C -0.77 4.47 2.56; C -4.49 -0.65 2.56; Ni 0.23 2.72 -4.45; Ni 0.25 -2.85 -4.40; Si 4.40 -1.54 -2.71; Ni -2.32 -2.16 -4.40; Ni -4.64 2.85 -1.14; C 3.84 -3.21 2.47; Si 3.62 -4.11 -1.05; Ni 2.82 -2.14 -4.37; C -3.52 3.59 2.54; Ni -4.93 0.63 -2.69; Ni 0.18 -4.96 -2.75; Si 3.64 1.20 -4.35; C -0.41 0.57 5.86; Si -3.99 -0.63 -4.39; C -0.74 -0.84 5.86; C 0.96 1.01 5.85; C 2.14 -5.06 2.46; C -5.22 1.73 2.52; Ni 0.16 0.62 -6.06; Ni -2.32 3.42 -4.48; C 0.32 -1.81 5.84; Si -3.50 4.98 -0.95; C 2.01 0.04 5.83; Ni 5.43 -2.79 -1.18; C 5.54 -1.36 2.47; C 1.69 -1.37 5.83; C -1.47 1.54 5.87; C -1.82 5.44 2.53; Si -0.71 -1.57 -6.04; C 3.52 -4.62 2.46; C -4.90 3.14 2.51; C -2.11 -1.28 5.87; C 5.22 -2.77 2.46; Si 1.11 -6.23 -1.08; C -3.20 5.00 2.52; C 1.29 2.42 5.86; Ni -2.39 -0.06 -6.09; C -2.84 1.10 5.87; Ni 2.73 -0.05 -6.06; C -1.14 2.95 5.87; C -0.01 -3.22 5.84; C -3.17 -0.31 5.87; Si 1.85 2.13 -6.06; Ni -2.36 5.63 -2.88; C 3.39 0.48 5.83; C 0.23 3.39 5.87; Ni 2.78 -5.58 -2.69; C 2.74 -2.34 5.83; C -2.44 -2.70 5.86; C -1.38 -3.67 5.84; Ni -4.81 2.77 -4.41; C 1.82 -6.47 2.46; Si 1.87 -3.41 -6.04; Si -1.38 6.99 -1.06; Si 3.73 -4.35 -4.37; Si -3.25 2.13 -6.10; C 1.04 -4.20 5.83; Si -0.69 4.01 -6.09; C 4.44 -0.49 5.83; C -3.89 2.07 5.88; C 2.42 -3.75 5.83; C 4.12 -1.90 5.83; C -2.19 3.92 5.88; C -1.50 6.85 2.51; C -4.54 -0.76 5.87; Ni 5.38 -2.81 -4.40; Si -5.72 4.03 -2.72; Ni 4.56 -6.02 -0.64; C 4.57 -5.59 2.46; C -5.95 4.11 2.47; Si 4.42 -1.55 -6.04; Si 1.16 -6.18 -4.37; C -3.57 3.48 5.88; C 6.27 -3.74 2.47; Ni 5.34 -4.88 -2.72; Si -3.96 4.97 -4.39; C -4.25 5.97 2.48; Ni 0.18 -4.92 -6.03; Si 1.12 -0.64 -7.71; Ni -4.92 0.64 -6.10; Si -1.42 1.22 -7.73; C -5.27 1.63 5.87; C 0.72 -5.61 5.83; C -1.87 5.33 5.87; Ni 0.26 2.72 -7.73; Ni 0.27 -2.83 -7.70; C -0.50 5.77 5.88; Ni 2.86 -7.65 -1.15; C 3.47 -4.73 5.83; Si -1.38 6.84 -4.46; C 5.17 -2.87 5.83; Ni -2.28 -2.15 -7.72; C 2.87 -7.44 2.46; Ni 2.82 -2.14 -7.71; Ni -2.37 5.53 -6.10; C -2.55 7.82 2.48; Si 3.69 1.22 -7.71; Ni 2.74 -5.58 -6.07; C -4.62 4.45 5.86; C 4.84 -4.28 5.84; Si -3.97 -0.65 -7.74; Ni -2.28 3.41 -7.74; Si -3.20 7.76 -2.73; C 1.77 -6.58 5.83; C -6.32 2.60 5.85; C 3.15 -6.14 5.83; C -2.92 6.30 5.85; C 6.54 -2.43 5.83; Ni -7.34 3.46 -4.41; C -6.00 4.01 5.84; Si -5.76 4.03 -6.08; C -4.30 5.86 5.85; Ni 0.19 0.63 -9.37; Ni 0.56 -0.91 9.39; Ni -4.83 2.75 -7.75; Si -0.68 -1.56 -9.39; Si 3.68 -4.31 -7.72; Si 2.29 0.53 9.31; Si -0.27 2.54 9.31; Ni -2.36 -0.06 -9.37; Ni -1.99 -1.58 9.38; Si -2.82 0.53 9.31; Ni 2.73 -0.05 -9.36; Si -0.26 -3.02 9.31; Si 1.86 2.14 -9.39; Ni 5.37 -2.80 -7.72; Si 1.13 -6.18 -7.71; Ni -4.91 6.22 -6.09; Si -3.97 4.93 -7.74; Ni 3.11 -1.59 9.38; C -2.60 7.71 5.84; Si 1.86 -3.40 -9.39; Si -3.23 2.14 -9.41; Si -0.69 4.00 -9.40; Si -3.23 7.73 -6.06; Ni -2.00 3.98 9.38; Si -1.42 6.81 -7.74; Ni -4.54 -0.90 9.38; Si 4.42 -1.54 -9.39; Ni 0.18 -4.91 -9.36; Ni -4.92 0.64 -9.38; Si 2.30 -5.00 9.30; Si 4.85 -3.01 9.30; Si -1.00 -0.32 10.91; Ni 0.66 1.20 10.91; Si -5.37 2.54 9.30; Ni -2.37 5.52 -9.37; Ni -7.37 3.43 -7.73; Si 1.55 -2.17 10.91; Ni -1.89 1.87 10.92; Ni 2.73 -5.59 -9.36; Ni 0.56 -6.45 9.37; Ni -4.54 4.66 9.37; Si -2.82 6.10 9.30; Si 4.10 -0.33 10.91; Si -3.55 -2.17 10.90; Ni -1.88 -3.70 10.92; Si -5.79 4.03 -9.41; Ni 0.66 -4.35 10.92; Ni -4.44 1.21 10.92; Si -3.55 3.40 10.91; Ni 3.22 -3.69 10.92; Si -1.01 5.25 10.91; Ni 3.10 -7.12 9.38; Ni -4.91 6.21 -9.37; Si -3.24 7.71 -9.40; Si 4.10 -5.86 10.91; Ni 5.76 -4.34 10.92; Ni -6.99 1.88 10.91; Si 1.55 -7.71 10.91"}, "notes_on_the_results": {"doubts": ["In RPBE+D4, at the interface, there's no value. Another form or spin state lies over 0.05 eV below r²SCAN+rVV10's lowest there, in that method."]}, "run_times": ["r²SCAN+rVV10 stresses of the perfect crystal, for its lattice, in the DFT code (8 atoms): 113 s on 16 vCPUs (AMD EPYC).", "relaxations with the learned potential PET-MAD, which propose the guest's sites, 3 runs (96 to 214 atoms): 298 to 951 s each on 16 vCPUs (AMD EPYC).", "r²SCAN+rVV10 relaxation, 21 runs (96 to 215 atoms): 147 to 1,337 s each on 8 vCPUs (AMD EPYC, Intel Xeon).", "r²SCAN+rVV10 single point, with a search for lower electronic states, in the DFT code, 3 runs (96 to 97 atoms): 564 to 704 s each on 8 vCPUs (AMD EPYC).", "rev-vdW-DF2 stresses of the perfect crystal, for its lattice, in the DFT code (8 atoms): 86 s on 16 vCPUs (AMD EPYC).", "rev-vdW-DF2 single point, with a search for lower electronic states, in the DFT code, 2 runs (96 to 97 atoms): 460 to 479 s each on 8 vCPUs (AMD EPYC).", "RPBE+D4 stresses of the perfect crystal, for its lattice, in the DFT code (8 atoms): 76 s on 16 vCPUs (AMD EPYC).", "RPBE+D4 single point, with a search for lower electronic states, in the DFT code, 2 runs (96 to 97 atoms): 363 to 415 s each on 8 vCPUs (AMD EPYC).", "r²SCAN+rVV10 single point, with a search for lower electronic states, in the DFT code (214 atoms): 1,144 s on 16 vCPUs (AMD EPYC).", "r²SCAN+rVV10 single point, with a search for lower electronic states, in the DFT code, 10 runs (214 to 215 atoms): 44 to 80 s each on one H200.", "rev-vdW-DF2 single point, with a search for lower electronic states, in the DFT code, 2 runs (214 to 215 atoms): 547 to 628 s each on 16 vCPUs (AMD EPYC).", "RPBE+D4 single point, with a search for lower electronic states, in the DFT code, 2 runs (214 to 215 atoms): 500 to 524 s each on 16 vCPUs (AMD EPYC).", "r²SCAN+rVV10 relaxation, 5 runs (214 to 215 atoms): 601 to 1,069 s each on 16 vCPUs (AMD EPYC).", "r²SCAN+rVV10 relaxation, 3 runs (214 atoms): 27 to 52 s each on one H200.", "rev-vdW-DF2 single point, with a search for lower electronic states, in the DFT code, 3 runs (214 to 215 atoms): 39 to 47 s each on one H200.", "RPBE+D4 single point, with a search for lower electronic states, in the DFT code, 3 runs (214 to 215 atoms): 36 to 40 s each on one H200."]}